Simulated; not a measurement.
{"formula": "PbAm3I8", "space_group": "P3m1", "property": "refractive index and optical absorption", "method": {"name": "r²SCAN+rVV10 by independent particles, moved to HSE06's gap, without excitons, local fields, phonons or spin–orbit coupling", "program": "dft", "known_error": "In our test on PbTe, whose gap spin–orbit coupling nearly closes, this method falsely made it a solar cell of 28% efficiency."}, "notes": ["Spin–orbit coupling, which is left out, may change the gap and this spectrum.", "The onsets share the error of HSE06's gap. We have no test on such magnets, and in our tests on four magnetic dioxides of actinides HSE06 missed the measured gap by 0.3 eV on average.", "The remaining notes are on the crystal's structure and ground state.", "Nearly all the compounds of Am from which the hull is built are copies of like elements' compounds, so a missing competing phase is likelier than usual.", "A partly filled 5f shell has several states in r²SCAN, and a calculation can end in one that is up to 0.1 eV per atom above the lowest, with another gap and another ranking of the magnetic orders. In our tests against measurement, r²SCAN bound trivalent americium too weakly, by about 0.8 eV for each Am atom, and tetravalent by 0.4. So it can make americium divalent where it really isn't.", "The ground state's moments on americium are the spins alone, without the orbital moments that spin–orbit coupling brings. In trivalent americium, the usual kind, the orbital moment cancels the spin, so americium may really have no moment.", "r²SCAN puts the filled 5f levels of americium too high and the empty ones too low, so the real gap may be much wider than r²SCAN's, as it was by 1.5 to 2 eV in our tests of three dioxides.", "With spin–orbit coupling a gap in r²SCAN+rVV10 is usually too narrow, so it needn't be nearer the real one than the gap without.", "r²SCAN+rVV10 can choose the wrong magnetic order, or give one to a crystal that really has none."], "caution": "Some of these results are doubtful; see the notes after them.", "structure": {"cell": {"a": 4.569, "c": 28.189}, "sites": [["Pb", "1a", 0, 0, 0], ["Am", "1a", 0, 0, 0.2498], ["Am", "1b", "1/3", "2/3", 0.5], ["Am", "1b", "1/3", "2/3", 0.7496], ["I", "1a", 0, 0, 0.4344], ["I", "1a", 0, 0, 0.684], ["I", "1b", "1/3", "2/3", 0.1841], ["I", "1b", "1/3", "2/3", 0.9334], ["I", "1c", "2/3", "1/3", 0.0665], ["I", "1c", "2/3", "1/3", 0.3154], ["I", "1c", "2/3", "1/3", 0.5656], ["I", "1c", "2/3", "1/3", 0.8152]], "relaxed_in": "r²SCAN+rVV10", "starting_structure": "a guess, made by putting other elements into another crystal's structure, with its cell estimated from like compounds, by learned potentials and a fit to DFT's volumes"}, "values": {"refractive_index_at_long_wavelengths": 2.28, "electronic_permittivity": 5.18, "refractive_index_at_589_nm": 2.31, "refractive_index_at_589_nm_by_polarisation": {"across c": 2.35, "along c": 2.3}, "birefringence_at_long_wavelengths": 0.196, "birefringence_at_589_nm": 0.041, "abbe_number": null, "onset_of_direct_absorption_at_1_per_μm_eV": 1.74, "onset_above_band_gap_eV": 0.26, "onset_of_direct_absorption_at_10_per_μm_eV": 1.86, "direct_absorption_at_589_nm_per_μm": 12, "efficiency_of_an_ideal_solar_cell_0.5_μm_thick_by_direct_absorption_percent": 24.0}, "ground_state": {"method": "r²SCAN+rVV10", "program": "dft", "energy_above_hull_meV_per_atom": 10, "magnetic_order": "ferromagnetic", "kind_of_order_is_decided_in_this_method": false}, "notes_on_the_results": {"notes": ["Spin–orbit coupling takes much of r²SCAN+rVV10's gap, so this spectrum, which lacks it, may be far from the real one.", "Every transition is moved up by 0.96 eV, which makes the least direct gap 1.47 eV, as in HSE06. That is also its band gap.", "The transition across r²SCAN+rVV10's least direct gap, at A, is weak: its Kane energy 2|p|²/m is 0.01 eV, as a mean over polarisations (0.02 across c and 0.00 along c). That is summed over the 4 transitions within about 0.03 eV of the lowest. The first transition at that point whose mean Kane energy is 1 eV or more lies 1.16 eV higher.", "Some polarisation reaches 1 per μm at 1.73 eV, and at 1.94 eV all of them do, a spread of 0.20 eV. By axis, it is first reached at 1.73 eV across c and 1.94 eV along c.", "Up to 8 eV, the mean ε₂, smoothed by 0.1 eV, has peaks of 2.8 at 2.0 eV, 6.7 at 5.4 eV and 7.5 at 5.9 eV.", "Light of 589 nm lies above the direct gap, so the index there is the real part of a complex one, which we haven't tested and which can change fast with the wavelength. The mean index doesn't rise from 656 nm to 486, where it is 2.69 and 2.20, so it has no Abbe number.", "Sunlight (AM1.5G) offers 29.9 mA/cm² above the band gap of 1.47 eV, of which a film 500 nm thick on a mirror, with no reflection at its front, absorbs 22.3. With only the radiative loss of a perfect absorber with that gap, a film's efficiency would be 24.0%. That is as uncertain as the absorption near the edge.", "The shift exceeds the gap that it corrects, so the strength of the absorption near the edge is uncertain. Where that absorption is strong, the index is uncertain too, even at long wavelengths. In a magnet one shift for all transitions is crude, and those within an ion's own shell, which colour many such crystals, are missing. Local fields would lower the index and the absorption most for light polarised perpendicular to its layers. In our tests on four layered semiconductors, that index less the one within the layers was 0.2 to 0.6 too high, so a large birefringence may be half the real one, and a small one many times too small or of the wrong sign. With Pb and Am, spin–orbit coupling could lower the edge by anything from almost nothing to about 1.2 eV, and no value from this spectrum is corrected for that. If p, d or f levels of Pb, Am and I form a band edge, spin–orbit coupling mixes them, which can brighten a weak or forbidden transition, though not one that parity forbids, and can shrink the spread between polarisations. r²SCAN+rVV10 misplaces the f levels of Am, so the transitions from or to them are unreliable.", "The remaining notes are on the crystal's structure and ground state.", "The magnetic order is undecided, since the lowest states are too close to rank with confidence."]}, "run_times": {"this_property": ["HSE06 single point with band energies (12 atoms, 25 k-points, bands at 5 k-points, spin-polarised): 7.3 min on 16 vCPUs (Intel Xeon).", "PBEsol+U single point (12 atoms, 16 k-points, spin-polarised): 62 s on 4 vCPUs (Intel Xeon).", "HSE06 single point (12 atoms, 25 k-points, spin-polarised): 4.0 min on 16 vCPUs (Intel Xeon).", "r²SCAN+rVV10 single point with independent-particle optics, 2 runs (12 atoms, 128 k-points, spin-polarised): 2.8 min (1 k-point for the optics, 58 empty bands) and 36 min (121 empty bands, k·p interpolation between the k-points) on 16 vCPUs (Intel Xeon).", "Together these used 13 vCPU-hours."]}}